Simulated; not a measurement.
{"formula": "LiBiZnO4", "space_group": "Imma", "property": "refractive index and optical absorption", "method": {"name": "r²SCAN by independent particles, moved to HSE06's gap, without excitons, local fields, phonons or spin–orbit coupling", "program": "dft", "known_error": "In our tests on 54 crystals with direct gaps over 1.2 eV, it missed the refractive index measured below the gap by 3% on average, while Abbe numbers were about a quarter too high, and absorption near the edge was often only half the measured."}, "notes": ["The onsets share the error of HSE06's gap. In our tests on 31 oxides and halides of Zn, Cd, Ga, In, Ge, Sn or Sb, HSE06's gap was nearly always narrower than the measured one, by 0.55 eV on average.", "The remaining notes are on the crystal's structure and ground state.", "The gap of an oxide of Zn, Cd, In or tetravalent Sn in r²SCAN is often half the real one."], "caution": "Some of these results are doubtful; see the notes after them.", "values": {"refractive_index_at_long_wavelengths": 2.01, "electronic_permittivity": 4.05, "refractive_index_at_589_nm": 2.09, "refractive_index_at_589_nm_by_polarisation": {"along a": 2.01, "along b": 2.09, "along c": 2.17}, "birefringence_at_long_wavelengths": 0.152, "birefringence_at_589_nm": 0.161, "abbe_number": null, "onset_of_direct_absorption_at_1_per_μm_eV": 3.17, "onset_above_band_gap_eV": 1.22, "onset_of_direct_absorption_at_10_per_μm_eV": 3.7, "direct_absorption_at_589_nm_per_μm": 0.039, "efficiency_of_an_ideal_solar_cell_0.5_μm_thick_by_direct_absorption_percent": 5.0}, "structure": {"cell": {"a": 6.084, "b": 6.474, "c": 8.74}, "sites": [["Li", "4e", 0, 0.25, 0.6401], ["Bi", "4a", 0, 0, 0], ["Zn", "4c", 0.25, 0.25, 0.25], ["O", "8h", 0, 0.0244, 0.2339], ["O", "8i", 0.2354, 0.25, 0.0023]], "relaxed_in": "r²SCAN", "starting_structure": "a calculated one from the Alexandria database"}, "ground_state": {"method": "r²SCAN", "program": "dft", "energy_above_hull_meV_per_atom": 33, "magnetic_order": "none"}, "notes_on_the_results": {"notes": ["Every transition is moved up by 1.15 eV, which makes the least direct gap 1.96 eV, as in HSE06. That is also its band gap.", "The transition across r²SCAN's least direct gap, at Γ, is forbidden or nearly so: its Kane energy 2|p|²/m is under 0.01 eV. The first transition at that point whose mean Kane energy is 1 eV or more lies 1.23 eV higher.", "Direct absorption that is under 1 per μm, but can still matter in a thick piece, begins at the least direct gap of 1.96 eV.", "Some polarisation reaches 1 per μm at 3.15 eV, and at 3.33 eV all of them do, a spread of 0.18 eV. By axis, it is first reached at 3.15 eV along a, 3.30 eV along b and 3.33 eV along c.", "Up to 9 eV, the mean ε₂, smoothed by 0.1 eV, has peaks of 4.3 at 6.9 eV and 5.0 at 8.8 eV.", "Light of 589 nm lies above the direct gap, so the index there is the real part of a complex one, which we haven't tested and which can change fast with the wavelength. The mean index rises by 0.0667 from 656 to 486 nm, for an Abbe number of 16.3, which doesn't count, since the crystal absorbs at or near those wavelengths.", "Sunlight (AM1.5G) offers 15.6 mA/cm² above the band gap of 1.96 eV, of which a film 500 nm thick on a mirror, with no reflection at its front, absorbs 3.3. With only the radiative loss of a perfect absorber with that gap, a film's efficiency would be 5.0%. That is as uncertain as the absorption near the edge.", "The shift exceeds the gap that it corrects, so the strength of the absorption near the edge is uncertain. If p, d or f levels of Bi form a band edge, spin–orbit coupling mixes them, which can brighten a weak or forbidden transition, though not one that parity forbids, and can shrink the spread between polarisations."]}, "run_times": {"this_property": ["HSE06 single point with band energies (14 atoms, 108 k-points, bands at 1 k-point): 23 s on 16 vCPUs (Intel Xeon).", "r²SCAN single point with independent-particle optics (14 atoms, 192 k-points, 94 bands, k·p interpolation between the k-points): 89 s on 4 vCPUs (Intel Xeon).", "r²SCAN single point with independent-particle optics (14 atoms, 192 k-points, 1 k-point for the optics, 19 empty bands): 20 s on 4 vCPUs (Intel Xeon).", "Together these used 13 vCPU-minutes."]}}